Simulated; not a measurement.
{"material": "amorphous As₄₅Te₂₉Se₂₆", "nominal_atomic_percent": {"As": 45.0, "Se": 26.0, "Te": 29.0}, "how_its_cells_were_made": "A learned potential (a NEP) cooled 6 melts of about 99 atoms (starting temperature 1200 K) at 0.7 K/ps, under 0.3 GPa, and another, PET-MAD, annealed them. VASP, in r²SCAN+rVV10 without spin, then relaxed each glass's atoms and volume at 0 K. The melts were cooled under a load, which was chosen to bring six trial glasses near their measured densities. So fast a quench leaves more disorder than a real glass has, and the composition may really crystallise or unmix.", "cell": "Number 3 of 6. One cell's values scatter about the glass's.", "atoms_in_the_cell": {"As": 46, "Se": 26, "Te": 29}, "structure": {"method": "A learned potential's quench, last relaxed in r²SCAN+rVV10 by our DFT code.", "cubic_cell_side_angstrom": 14.59, "positions_angstrom": {"As": [[8.99, 0.74, 9.67], [1.64, 2.36, 13.51], [8.18, 8.76, 5.89], [2.23, 0.14, 4.44], [3.82, 5.26, 5.42], [11.94, 3.24, 3.1], [11.0, 7.46, 4.37], [3.36, 11.59, 2.55], [1.43, 6.8, 9.91], [6.22, 3.32, 9.64], [11.33, 8.26, 13.52], [5.9, 2.11, 2.26], [9.13, 5.66, 11.47], [4.82, 13.37, 3.41], [13.13, 9.62, 12.34], [7.4, 7.3, 14.27], [8.69, 13.88, 13.5], [12.58, 5.26, 1.58], [12.83, 6.37, 12.8], [14.02, 0.87, 1.48], [12.49, 10.42, 4.29], [3.69, 8.16, 3.27], [12.85, 8.19, 9.43], [7.16, 13.5, 6.3], [2.46, 12.49, 9.81], [0.05, 10.84, 13.99], [7.03, 10.63, 8.81], [7.95, 12.64, 11.5], [14.44, 14.16, 8.03], [9.06, 2.25, 11.65], [9.34, 7.91, 7.99], [14.47, 11.87, 3.96], [1.75, 4.31, 10.24], [1.43, 1.43, 8.37], [3.61, 6.96, 8.74], [12.8, 14.57, 9.88], [2.7, 7.2, 6.44], [9.56, 11.61, 14.09], [13.28, 0.65, 6.11], [9.57, 3.84, 3.46], [2.35, 9.63, 11.27], [6.13, 14.3, 1.51], [11.73, 10.49, 1.89], [0.53, 4.3, 12.4], [6.2, 7.73, 2.94], [3.3, 8.48, 0.82]], "Se": [[13.29, 8.15, 3.98], [11.2, 1.57, 8.94], [6.23, 1.59, 4.61], [13.1, 12.12, 0.74], [3.58, 11.66, 11.8], [4.49, 10.55, 0.71], [0.02, 7.31, 8.03], [0.54, 10.99, 10.36], [7.72, 2.11, 8.12], [6.08, 6.02, 1.27], [1.62, 5.04, 6.34], [2.59, 13.19, 6.28], [7.3, 11.13, 13.36], [10.53, 0.65, 12.7], [11.67, 1.55, 1.41], [11.51, 8.71, 7.43], [0.52, 1.81, 5.14], [12.71, 13.54, 4.52], [7.81, 5.12, 13.41], [6.14, 9.09, 7.15], [6.47, 12.02, 4.51], [11.9, 12.39, 9.35], [4.46, 3.76, 8.23], [3.13, 5.88, 3.13], [3.71, 9.35, 9.26], [14.51, 3.14, 9.22]], "Te": [[9.73, 12.16, 2.11], [8.47, 2.29, 1.64], [0.67, 9.01, 1.21], [6.74, 1.75, 12.86], [4.38, 5.73, 12.06], [10.11, 2.19, 5.59], [11.55, 11.65, 11.79], [5.51, 8.17, 12.5], [9.38, 5.28, 7.48], [7.2, 5.9, 9.63], [7.27, 6.41, 5.0], [2.19, 5.71, 13.84], [5.36, 12.57, 8.37], [6.0, 14.36, 10.92], [4.34, 14.11, 14.22], [2.12, 0.35, 10.7], [8.9, 11.84, 7.28], [9.4, 14.36, 4.72], [7.91, 9.57, 2.33], [14.35, 0.49, 13.49], [0.96, 11.13, 6.18], [12.18, 5.79, 10.31], [0.93, 3.08, 1.34], [9.42, 8.29, 11.71], [3.95, 1.72, 5.77], [2.09, 13.34, 1.07], [11.8, 4.2, 13.93], [10.32, 6.54, 1.95], [11.72, 5.34, 5.72]]}}, "density": {"method": "The volume that VASP's r²SCAN+rVV10 gave after the learned potential's quench.", "known_error": "It was about 4% under the measured density in 32 chalcogenide glasses and films.", "g_per_cm3": 4.92}, "thermal_conductivity": {"method": "Calculated by the harmonic theory of Allen and Feldman, in r²SCAN+rVV10 without spin, by our plane-wave PAW DFT code. That relaxed the cell's atoms again at its volume, to 0.003 eV/Å, and found its force constants by perturbation theory, at 300 eV and Γ. They were interpolated to 4×4×4 wavevectors. The long-ranged forces of the Born charges are left out in this cell, where the filled and empty levels at that k-point, which may be a defect's, lie within 0.5 eV, and the levels there are smeared by 0.05 eV. A mode's diffusivity sums its couplings to the others by the heat flux, and we gave that sum's delta function a Gaussian's standard deviation of 0.33 meV, which is four spacings of the lower half of the modes. The modes have Bose–Einstein statistics, and the structure is frozen at every temperature. Anharmonicity, the long free paths of sound waves, any electrons' heat and a film's interfaces are left out.", "known_error": "It usually reads low, and it failed its check on changes. For about 35 chalcogenide glasses and films at room temperature, it gave a median of about 0.75 of the measured value, and 0.6 to 1.15 for eight in ten. Most bulk selenides read about 0.7, as did Ge₂Sb₂Te₅, the best-measured film, while one laboratory's films and two Te-rich glasses mostly read high. It followed the changes among bulk Ge–Ga–Se glasses, but among like tellurides it did worse than assuming none. Other temperatures are unchecked, and many such glasses soften or crystallise below 600 K.", "cautions": ["Some of these results are doubtful; see the notes after them."], "at_300_k_w_per_m_k": 0.137, "along_x_y_and_z_at_300_k_w_per_m_k": [0.141, 0.137, 0.135], "by_temperature_w_per_m_k": {"100 K": 0.128, "150 K": 0.134, "200 K": 0.136, "250 K": 0.137, "300 K": 0.137, "400 K": 0.138, "500 K": 0.138, "600 K": 0.138}, "notes_on_the_results": {"cautions": ["In this cell, some interpolated modes away from Γ are imaginary, and are left out."]}}, "run_times": ["r²SCAN+rVV10 relaxation, perturbation theory and Allen–Feldman sums in our DFT code (101 atoms): 1,142 s on 16 vCPUs (AMD EPYC)."]}